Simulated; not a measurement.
{"film": "amorphous In–Ga–Zn oxide (In:Ga:Zn = 2:2:1)", "defect": "one added H", "method": "Plane-wave PAW DFT in VASP 6.6.1, with the potentials In_d, Ga_d_GW, Zn, O and H, at 450 eV, in a periodic amorphous cell of about 72 metal atoms, made self-consistent at the one k-point (¼, ¼, ¼). Each run begins with a rough one in PBEsol, which in a charged cell gives a BRMIX warning, as it starts from neutral atoms. Every run is a single point at a structure that r²SCAN relaxed in our DFT code, in a cell that a learned potential had quenched. A defect's structure is a minimum from a search about one site. It needn't be the lowest there, nor its charge the stable one. The cell has one defect for about 100 O, and a uniform background cancels any charge. Its O are matched to the perfect film's by the least movement, which also names any vacant site, and a distance from the defect is from the nearest of that site and its H. r²SCAN and LAK are meta-GGAs, and HSE06 is a screened hybrid. A quadrupole coupling, as NMR sees it, is C_Q = eQV_zz/h, where V_zz is the largest principal value in size of the electric field gradient at the nucleus, with the atoms at rest and no spin. η is that tensor's asymmetry, from 0 to 1, and near 1 the sign of C_Q means little. Q is 2.85783 for ²H, −25.58 for ¹⁷O, 772 for ¹¹⁵In, 107 for ⁷¹Ga and 122 for ⁶⁷Zn, in mb (Pyykkö, Mol. Phys. 116, 1328, 2018), the last good to 8%. The cores are frozen, so their polarisation is left out. The atoms described are any H, any hydroxyl's O, the nearest metal to any H on metal and, where electrons are trapped, the nearby metal or pair of metals whose spheres gain most s electrons in r²SCAN. Beside an H, those must also match the metals that hold the electrons in our DFT code. If that leaves no O or no metal, the most changed one is added, which is that within 4 Å whose 1s level the defect moves most, up or down. In, Ga and Zn count as bonded to O within 2.65, 2.35 and 2.5 Å, and to H within 2.45, 2.2 and 2.25, and H to O within 1.3.", "film's_making": "The film is modelled by 8 cubic, periodic and stoichiometric cells of 168 atoms, with no surface and no hydrogen of their own. A learned potential cooled each from a melt, at 10 K/ps from 1,900 to 700 K, at no pressure. r²SCAN relaxed the cells to zero pressure, though a cube keeps a shear stress of about 1 GPa, and aged them: it put a vacancy (neutral, and +2) or a proton at each O, or a hydride beside each metal atom, relaxed, undid that and relaxed again, and kept any form that was over 0.04 eV lower with no O–O or metal–metal bond. A wider search can still find lower ones. A sputtered or ALD film isn't made so, and its structure may differ.", "known_errors": "Against PySCF's r²SCAN with all electrons in 11 small molecules, the gradients at In, Ga and Zn were on average 10 to 12% too small with the usual potentials, and 2 to 4% with semicore ones, which free the next s and p shells. With either they were about 4% too small at O, and 3% too large at H. In four cells of amorphous InGaZnO₄, semicore potentials raised In's by 10%, Ga's by 9% and Zn's by 4%. No value here is corrected for that. In five defects' cells with the usual potentials, a cutoff of 600 eV or four k-points moved an element's in r²SCAN by under 1% on average. No larger cell was tried, and no second code has repeated a film.", "lab_check": "Against seven measured couplings of Zn, Ga and O in crystalline oxides and hydroxides, r²SCAN's median miss was 20%, which misses our bar of 15%, LAK's 20% and HSE06's 18%. r²SCAN's were 20 to 26% too small at three Ga, 43% at the one Zn, and up to 17% too large at three O. With semicore potentials, which we tried afterwards, its median miss was 18%. We found none at In or H, or in a film.", "series": "Quadrupole couplings: added H atoms in amorphous In–Ga–Zn oxide (In:Ga:Zn = 2:2:1)", "cell": {"name": "cell 6, site 74", "atoms_with_no_defect": "In28 Ga28 Zn14 O98", "side_Å": 13.03, "film's_density_g/cm³": 5.88}, "charge": "−1", "hydrogen_is": "H on metal", "atoms_within_4_Å_of_the_defect_or_described_below,_by_their_numbers_in_this_cell,_xyz_in_Å": "H 168: 0.00 0.00 0.00; In 20: -1.63 0.27 0.74; Ga 39: 1.34 1.11 -0.79; O 88: -0.19 1.33 -2.02; O 135: 2.52 0.18 0.40; O 80: -1.23 -0.83 2.48; O 113: 1.30 2.69 0.17; O 122: 1.01 -2.87 0.41; O 74: -1.37 1.88 2.09; O 162: -3.01 -1.19 0.01; Zn 65: -2.09 1.31 -2.16; In 19: 2.88 -1.82 0.07; In 16: -0.77 -3.15 -1.08; O 75: -0.88 -1.94 -2.71; O 141: -3.13 1.45 -0.35; Zn 61: -0.27 3.25 1.23; O 76: 2.39 0.89 -2.38; In 6: -0.37 -2.68 2.36; In 12: -0.62 0.66 3.78; O 77: -1.61 -3.45 0.84; Ga 28: 0.87 1.36 -3.65", "about_this_form": ["This form came from a search for H on metal, which usually isn't the lowest at this charge: in r²SCAN a hydroxyl beside a metal–metal bond is often lower.", "The film doesn't go back once this defect is undone, so its changes include a lasting rearrangement."], "nuclei": [{"nucleus": "²H of atom 168", "is": "an H on metal", "neighbours_(and_how_many_O_each_metal_has)": "In at 1.81 Å (4 O), Ga at 1.91 Å (4 O); nearest O at 2.42 and 2.56 Å", "C_Q_MHz": {"r²SCAN": 0.062, "LAK": 0.064, "HSE06": 0.064}, "η": {"r²SCAN": 0.26, "LAK": 0.26, "HSE06": 0.27}}, {"nucleus": "¹⁷O of atom 88", "is": "the most changed O within 4 Å", "neighbours_(and_how_many_O_each_metal_has)": "Zn at 1.91 Å (4 O), Ga at 1.95 Å (6 O), Ga at 1.97 Å (4 O)", "from_the_defect_Å": 2.42, "in_the_perfect_film": "Ga at 1.89 Å (4 O), Zn at 2.00 Å (4 O), In at 2.12 Å (5 O)", "moved_from_there_Å": 1.18, "in_the_perfect_film_in_r²SCAN": {"C_Q_MHz": 6.04, "η": 0.49}, "C_Q_MHz": {"r²SCAN": 5.07, "LAK": 4.84, "HSE06": 5.24}, "η": {"r²SCAN": 0.7, "LAK": 0.69, "HSE06": 0.68}}, {"nucleus": "¹¹⁵In of atom 20", "is": "the nearest metal to an H on metal", "neighbours": "O at 2.10, 2.12, 2.13 and 2.19 Å; H at 1.81 Å; nearest metal Zn at 3.11 Å", "from_the_defect_Å": 1.81, "in_the_perfect_film": "O at 2.06, 2.11, 2.12, 2.12 and 2.19 Å; nearest metal Zn at 2.90 Å", "moved_from_there_Å": 0.12, "in_the_perfect_film_in_r²SCAN": {"C_Q_MHz": 209, "η": 0.48}, "C_Q_MHz": {"r²SCAN": -68, "LAK": -66, "HSE06": -70}, "η": {"r²SCAN": 0.93, "LAK": 0.99, "HSE06": 0.91}}], "other_atoms_within_4_Å": {"columns": "the atom (and its neighbours), its distance from the defect in Å, C_Q in MHz in the perfect film in r²SCAN, the same here in r²SCAN, LAK and HSE06, and η here in r²SCAN", "rows": ["Ga 39 (4 O and 1 H, was 4 O) 1.91 16.4 19.9 20.0 21.0 0.21", "O 135 (In2Ga) 2.56 5.06 5.36 4.93 5.61 0.16", "O 80 (In3) 2.89 4.51 3.81 3.36 4.11 0.46", "O 113 (Ga2Zn) 2.99 5.01 5.30 4.90 5.51 0.58", "O 122 (In3Ga) 3.07 -2.33 -2.39 -2.23 -2.51 0.66", "O 74 (In2Zn2) 3.12 2.01 2.28 2.15 2.37 0.78", "O 162 (In2Ga) 3.24 2.84 2.85 2.54 3.05 0.65", "Zn 65 (4 O) 3.28 19.8 21.4 21.8 -22.0 0.98", "In 19 (5 O) 3.40 -73 -95 -93 -100 0.87", "In 16 (5 O) 3.41 -232 -228 -225 -243 0.44", "O 75 (InGaZn) 3.44 5.17 5.19 4.94 5.32 0.73", "O 141 (In3Zn) 3.46 2.28 2.46 2.32 2.64 0.17", "Zn 61 (4 O) 3.48 11.9 11.7 12.0 12.3 0.89", "O 76 (InGa2Zn) 3.48 3.08 -2.94 -2.72 -3.11 0.69", "In 6 (5 O) 3.59 -148 -167 -164 -178 0.87", "In 12 (5 O) 3.89 128 152 150 161 0.50", "O 77 (In2Ga) 3.90 3.45 3.39 3.11 3.58 0.78", "Ga 28 (6 O, was 5 O) 3.99 20.1 9.9 9.9 10.3 0.71"]}, "run_times": ["r²SCAN ground state, with core levels and field gradients, in VASP, 2 runs (168 to 169 atoms): 700 to 792 s each on 16 vCPUs (AMD EPYC, Intel Xeon).", "LAK ground state, with core levels and field gradients, in VASP (169 atoms): 900 s on 16 vCPUs (AMD EPYC).", "HSE06 ground state, with core levels and field gradients, in VASP (169 atoms): 3,823 s on 16 vCPUs (AMD EPYC)."]}